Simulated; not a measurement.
{"reaction": "Cd(OMe)2 → Cd(OMe) + OMe", "what": "Loss of OMe from dimethoxocadmium as a radical, in the gas", "ligands": {"OMe": "methoxo"}, "about": "Each species is calculated as one uncharged molecule in vacuum, in its lowest form found, whatever its form in a real solid, liquid or vapour. Molecules are chosen to fill series, and some have never been made.", "series": ["Loss of OMe from M(OMe)2 as a radical, in the gas", "Loss of X from CdX2 as a radical, in the gas"], "method": {"program": "The DFT code, in Gaussian basis sets, with all electrons and scalar relativity (X2C).", "structures": "Shapes, conformers and spins were searched with the learned potential OrbMol-v2. The lowest few of each spin were then relaxed in PBE0-D3(BJ), which also gave the harmonic vibrations. That used x2c-TZVPPall on C and H, and the energies' basis on other atoms.", "energies": "Single points on those structures, each with a search for lower electronic states, in x2c-TZVPPall (quadruple zeta from K on) with added diffuse functions, and with no counterpoise correction. Open shells are unrestricted, and so is a singlet where that lowers it. Each species has the spin that is lowest in ωB97M-V, which is the main method. ωB97M(2) is a double hybrid.", "CCSD(T)": "On restricted Hartree–Fock orbitals, in x2c-TZVPPall, plus MP2's change on going to x2c-QZVPPall with added diffuse functions. Hf to Hg instead have cc-pwCVTZ-PP and cc-pwCVQZ-PP, with core potentials. The valence is correlated, with any shells just under it, and the rest is frozen. It isn't extrapolated to a complete basis.", "thermal_terms": "An ideal gas at 1 bar, of rigid rotors with PBE0-D3(BJ)'s unscaled harmonic vibrations. The entropy of modes under about 100 cm⁻¹ is damped by Grimme's formula. Only one conformer counts, so entropies and free energies of floppy molecules are rough. All the methods share these terms, and the spin–orbit shift.", "charges_and_bond_orders": "Intrinsic charges and spin populations come from the DFT code's own form of intrinsic atomic orbitals, and bond orders are Wiberg–Mayer indices in similar orbitals.", "spin_orbit_coupling": "Its shift is that of self-consistent two-component PBE0, in a triple-zeta basis with spin–orbit core potentials on heavy atoms. A light degenerate radical has its first-order lowering instead, and a free F, Cl or Br atom has its hydride's shift plus that lowering (an atom's from the DFT code's built-in PBE atom)."}, "check_against_measurements": "This reaction counts as unchecked, as the check had too few cases like it. On 36 measured main-group bond enthalpies (nearly all to H, halogens or alkyls, and none of them to Ga or In), ωB97M-V is off by a mean of 10 kJ/mol (3.1%), and passes the marks that were set beforehand.", "check_of_the_search": "Of 139 random reactions that were searched again, with 2.5 times the effort and other random starts, 0 of 263 species and 2 of 32 saddles came out over 4 kJ/mol lower. The largest fall in a barrier was 41 kJ/mol (13%). The reaction enthalpies moved by a mean of 0.1 kJ/mol (0.04%). That leaves out 1 whose repeat hadn't ended.", "products_less_reactants": {"enthalpy_at_298_K_kJ_per_mol": {"ωB97M-V": 271.2, "PBE0-D3(BJ)": 249.5, "r²SCAN-D4": 246.7, "ωB97M(2)": 274.4, "CCSD(T)": 278.7}, "agreement": "The 5 values agree on its sign. They span 32 kJ/mol, or 12% of ωB97M-V's.", "its_parts_kJ_per_mol": {"ωB97M-V electronic energy": 285.0, "spin–orbit shift": -0.6, "PBE0-D3(BJ) zero-point energy": -14.6, "heating to 298 K": 1.3}, "PBE0-D3(BJ)_entropy_at_298_K_J_per_mol_K": 161, "ωB97M-V_Gibbs_energy_at_1_bar_kJ_per_mol": {"298 K": 223, "500 K": 188, "700 K": 154}, "D3(BJ)_dispersion's_part_of_PBE0's_value_kJ_per_mol": 4.8}, "the_broken_bond_in_PBE0-D3(BJ)": {"ligand": "OMe", "distances_Å": {"Cd–O": 1.959}, "bond_order": 0.48, "relaxed_force_constant_N_per_m": 290, "ligand's_intrinsic_charge_e": -0.68, "ligand's_Bader_charge_e": -0.59, "electronic_energy_to_part_the_unrelaxed_fragments_kJ_per_mol": 274, "their_relaxation_afterwards_kJ_per_mol": {"the rest": -7, "the ligand": -5}}, "ceilings_on_the_rate": {"method": "A rough ceiling, as no path was searched: the equilibrium constant, times the rate at which the two products would rejoin if every collision of hard spheres 5 Å across did so, and at most kT/h. A barrier to rejoining, a change of spin or the need to line up makes the real rate lower, perhaps by powers of ten. It's the forward rate alone, in the high-pressure limit, so a small molecule at a reactor's pressure can be far slower, and a surface far faster. The rates aren't checked against measurements, and an error of 10 kJ/mol changes one 8-fold at 300 °C. The methods share their entropies, whose error can be tenfold too, and isn't in the spread.", "200 °C": {"log10_of_the_rate_per_s": {"ωB97M-V": -11.4, "PBE0-D3(BJ)": -9.0, "r²SCAN-D4": -8.7, "ωB97M(2)": -11.8, "CCSD(T)": -12.3}, "spread_across_methods_in_powers_of_ten": 3.5, "in_ωB97M-V": {"set_by": "the products' parting", "ΔH_kJ_per_mol": 270, "log10_of_the_prefactor_of_exp(−ΔH/RT)_per_s": 18.4}}, "300 °C": {"log10_of_the_rate_per_s": {"ωB97M-V": -6.2, "PBE0-D3(BJ)": -4.2, "r²SCAN-D4": -3.9, "ωB97M(2)": -6.5, "CCSD(T)": -6.9}, "spread_across_methods_in_powers_of_ten": 2.9, "in_ωB97M-V": {"set_by": "the products' parting", "ΔH_kJ_per_mol": 269, "log10_of_the_prefactor_of_exp(−ΔH/RT)_per_s": 18.4}}, "400 °C": {"log10_of_the_rate_per_s": {"ωB97M-V": -2.5, "PBE0-D3(BJ)": -0.8, "r²SCAN-D4": -0.6, "ωB97M(2)": -2.7, "CCSD(T)": -3.1}, "spread_across_methods_in_powers_of_ten": 2.5, "in_ωB97M-V": {"set_by": "the products' parting", "ΔH_kJ_per_mol": 268, "log10_of_the_prefactor_of_exp(−ΔH/RT)_per_s": 18.3}}}, "species": [{"species": "Cd(OMe)2", "name": "dimethoxocadmium", "formula": "C2H6CdO2", "spin": "singlet", "starts_relaxed": {"by the learned potential": 32, "by DFT, until clearly higher": 1}, "in_PBE0-D3(BJ)": {"bonds_to_the_centre": [{"ligand": "OMe", "count": 2, "distances_Å": {"Cd–O": 1.958}, "bond_order": 0.48, "relaxed_force_constant_N_per_m": 291, "ligand's_intrinsic_charge_e": -0.68}], "angles_degrees": {"O–Cd–O": [175]}, "centre's_charge_e": {"intrinsic": 1.36, "Bader": 1.18}, "dipole_moment_D": 1.08, "highest_filled_level_eV": -7.21, "orbital_gap_eV": 5.75, "zero_point_energy_kJ_per_mol": 215.0, "entropy_at_298_K_J_per_mol_K": 376, "strongest_harmonic_infrared_bands_[cm⁻¹,km/mol]": [[584, 83], [1116, 434], [2970, 256], [3018, 125], [3054, 81]], "atoms_Å": "Cd 0.000 0.000 0.000; C -1.217 -2.081 1.708; O -0.651 -0.800 1.665; H -0.531 -2.870 1.371; H -2.138 -2.165 1.116; H -1.480 -2.303 2.749; C 1.886 1.204 -1.931; O 0.544 0.933 -1.634; H 2.506 0.300 -2.001; H 2.360 1.877 -1.204; H 1.926 1.699 -2.907"}}, {"species": "Cd(OMe)", "name": "methoxocadmium", "formula": "CH3CdO", "spin": "doublet", "⟨S²⟩_in_ωB97M-V": 0.758, "starts_relaxed": {"by the learned potential": 24, "by DFT, until clearly higher": 3}, "in_PBE0-D3(BJ)": {"bonds_to_the_centre": [{"ligand": "OMe", "count": 1, "distances_Å": {"Cd–O": 2.063}, "bond_order": 0.51, "relaxed_force_constant_N_per_m": 153, "ligand's_intrinsic_charge_e": -0.68}], "centre's_charge_e": {"intrinsic": 0.68, "Bader": 0.55}, "centre's_intrinsic_spin_population": 0.68, "dipole_moment_D": 1.94, "highest_filled_level_eV": -6.05, "orbital_gap_eV": 2.76, "zero_point_energy_kJ_per_mol": 104.9, "entropy_at_298_K_J_per_mol_K": 304, "strongest_harmonic_infrared_bands_[cm⁻¹,km/mol]": [[1095, 74], [1159, 37], [1457, 32], [2960, 136], [3008, 67]], "atoms_Å": "Cd 0.000 0.000 0.000; C 1.483 -1.324 2.292; O 0.225 -0.968 1.807; H 1.344 -1.824 3.260; H 2.019 -2.030 1.643; H 2.144 -0.463 2.470"}}, {"species": "OMe", "name": "methoxyl radical", "formula": "CH3O", "smiles": "C[O]", "spin": "doublet", "⟨S²⟩_in_ωB97M-V": 0.754}], "run_times": ["search over shapes, conformers and spins, with the learned potential OrbMol-v2, 3 runs (5 to 11 atoms): 16 to 43 s each on 4 vCPUs (AMD EPYC).", "PBE0-D3(BJ) relaxations and vibrations, in the DFT code, 3 runs (5 to 11 atoms): 26 to 138 s each on 4 vCPUs (AMD EPYC).", "single points in four functionals, with PBE0's charges and bond orders, in the DFT code, 3 runs (5 to 11 atoms): 17 to 87 s each on 4 vCPUs (AMD EPYC).", "PBE0 single points without and with spin–orbit coupling, in the DFT code, 3 runs (5 to 11 atoms): 7 to 33 s each on 4 vCPUs (AMD EPYC).", "CCSD(T) in a triple-zeta basis, and MP2 in a quadruple-zeta one, in the DFT code (11 atoms): 71 s on 16 vCPUs (AMD EPYC).", "CCSD(T) in a triple-zeta basis, and MP2 in a quadruple-zeta one, in the DFT code (6 atoms): 64 s on 8 vCPUs (AMD EPYC).", "CCSD(T) in a triple-zeta basis, and MP2 in a quadruple-zeta one, in the DFT code (5 atoms): 16 s on 4 vCPUs (AMD EPYC).", "PBE0-D3(BJ) single points of the two unrelaxed fragments, in the DFT code (6 atoms): 7 s on 4 vCPUs (AMD EPYC)."]}